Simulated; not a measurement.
{"formula": "Sc6InGa2", "space_group": "Immm", "property": "relaxed structure and formation energy", "method": {"name": "r²SCAN", "program": "dft", "known_error": "On alloys and other crystals with few anions or none in our tests, it missed measured formation enthalpies by 0.05 eV per atom and volumes by 1.5% on average. Its competing phases and elements may have used any of our builds. Put on one zero, their energies agreed within 0.13 meV per atom in nine of ten, but about one magnetic run in fifty ended in another state."}, "notes": ["A learned potential took the relaxation's first steps, and DFT finished it. No distortion of lower symmetry was looked for, except any that an order of spins or orbitals brings, so the crystal may be unstable against one.", "The hull is built from a list of measured and predicted phases of these elements, in the same method. Most of those were relaxed by a learned potential and then loosely by DFT, which in a few left the potential's cell as it was.", "In our tests the cohesive energies of 22 transition metals missed by 0.4 eV per atom on average, and a compound carries its elements' errors in proportion.", "The states at the Fermi level are averaged over about 0.1 eV.", "A label such as Sc1 counts that element's sites, in the structure's order.", "The formation energy is relative to hcp Sc (ferromagnetic in r²SCAN, unlike the real metal; the moments lower that metal by about 40 meV per Sc atom), tetragonal In and α-Ga.", "Our list of phases has no other structure of this formula, so none was compared."], "values": {"formation_energy_eV_per_atom": -0.502, "energy_above_hull_meV_per_atom": 24, "cohesive_energy_eV_per_atom": 4.08, "band_gap_eV": 0.0, "states_at_fermi_level_per_eV_per_atom": 0.68, "unenhanced_sommerfeld_coefficient_mJ_per_K2_per_mol_of_atoms": 1.59, "density_g_per_cm3": 4.35, "volume_Å3_per_atom": 22.2, "magnetic_order": "none", "dimensions_of_bonding": 3, "is_polar": false, "nearest_neighbours_Å": {"Ga–Ga": 2.46, "Sc–Ga": 2.67, "Sc–In": 3.01}, "neighbours": {"Sc1": "3 Ga (1 at 2.67 and 2 at 2.90 Å), 1 In at 3.22 Å and 10 Sc at 3.28 to 3.65 Å", "Sc2": "2 Ga at 2.74 and 2.97 Å, 2 In at 3.02 and 3.14 Å and 9 Sc at 3.28 to 3.62 Å", "Sc3": "3 Ga (2 at 2.86 and 1 at 2.90 Å), 2 In at 3.01 and 3.43 Å and 9 Sc at 3.32 to 3.59 Å", "In1": "8 Sc (4 at 3.01 and 4 at 3.02 Å) and 2 Ga at 3.11 Å", "In2": "12 Sc (4 at 3.14, 4 at 3.22 and 4 at 3.43 Å) [icosahedron]", "Ga1": "1 Ga at 2.71 Å, 8 Sc (2 at 2.74 and 6 at 2.90 Å) and 1 In at 3.11 Å", "Ga2": "1 Ga at 2.46 Å and 8 Sc (2 at 2.67, 4 at 2.86 and 2 at 2.97 Å)"}, "lowest_mixture_of_other_formulas": [{"formula": "Sc3Ga2", "space_group": "I4/mcm", "share_of_atoms": 0.556, "formation_energy_eV_per_atom": -0.643, "structure_is_from": "the Materials Project"}, {"formula": "Sc3In", "space_group": "P6_3/mmc", "share_of_atoms": 0.444, "formation_energy_eV_per_atom": -0.382, "structure_is_from": "the Materials Project"}], "energy_above_that_mixture_meV_per_atom": 24}, "structure": {"cell": {"a": 8.926, "b": 8.981, "c": 9.969}, "sites": [["Sc", "8l", 0, 0.2969, 0.319], ["Sc", "8m", 0.2028, 0, 0.2424], ["Sc", "8n", 0.1858, 0.2796, 0], ["In", "2a", 0, 0, 0], ["In", "2c", 0.5, 0.5, 0], ["Ga", "4e", 0.3484, 0, 0], ["Ga", "4j", 0.5, 0, 0.3764]], "relaxed_in": "r²SCAN", "before_relaxation": {"source": "a calculated one from the Alexandria database", "space_group": "Immm", "cell": {"a": 8.933, "b": 8.993, "c": 10}, "sites": [["Sc", "8l", 0, 0.2949, 0.3193], ["Sc", "8m", 0.2035, 0, 0.2432], ["Sc", "8n", 0.1873, 0.2804, 0], ["In", "2a", 0, 0, 0], ["In", "2c", 0.5, 0.5, 0], ["Ga", "4e", 0.3485, 0, 0], ["Ga", "4j", 0.5, 0, 0.3755]]}}, "notes_on_the_results": {"notes": ["No lower state came from starting with parallel or opposed spins. The first, coarse run had moments, which died in the relaxation."]}, "run_times": {"relaxation_and_ground_state": ["The learned potential PET-MAD, first guess at the structure, which DFT may not use (18 atoms): 10 s on 4 vCPUs (AMD EPYC).", "r²SCAN single point, 2 runs (18 atoms): 19 s (5×5×5 k-mesh, light settings) and 40 s (3×3×3 k-mesh, spin-polarised) on 4 vCPUs (AMD EPYC).", "r²SCAN single point, 10 runs (18 atoms): from 14 s (6×6×6 k-mesh) to 75 s (5×5×5 k-mesh, spin-polarised, light settings) on 16 vCPUs (AMD EPYC), summing to 5.4 min.", "r²SCAN relaxation, 2 runs (18 atoms, 96 k-points, spin-polarised, 5 steps): 43 to 48 s each on 16 vCPUs (AMD EPYC).", "r²SCAN single point with band energies (18 atoms, 5×5×5 k-mesh, bands at 95 k-points): 18 s on 16 vCPUs (AMD EPYC).", "Together these used 2.0 vCPU-hours."]}}